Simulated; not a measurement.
{"film": "amorphous In–Ga–Zn oxide (In:Ga:Zn = 4:2:3)", "defect": "one added H", "method": "Plane-wave PAW DFT in VASP 6.6.1, with the potentials In_d, Ga_d_GW, Zn, O and H, at 450 eV, in a periodic amorphous cell of about 72 metal atoms, made self-consistent at the one k-point (¼, ¼, ¼). Each run begins with a rough one in PBEsol, which in a charged cell gives a BRMIX warning, as it starts from neutral atoms. Every run is a single point at a structure that r²SCAN relaxed in our DFT code, in a cell that a learned potential had quenched. A defect's structure is a minimum from a search about one site. It needn't be the lowest there, nor its charge the stable one. The cell has one defect for about 100 O, and a uniform background cancels any charge. Its O are matched to the perfect film's by the least movement, which also names any vacant site, and a distance from the defect is from the nearest of that site and its H. r²SCAN and LAK are meta-GGAs, and HSE06 is a screened hybrid. A shift is a core electron's binding energy, as XPS sees it, less its element's mean in the perfect cell. An initial-state shift has no hole, and is that of the depth of r²SCAN's 1s level, for the metals too. A shift with the hole comes from the cost in total energy of taking an electron from one atom's O 1s, In 3d, Ga 2p or Zn 2p shell and out of the cell, while the valence electrons relax, without spin, and the atoms and the other core electrons are held. That cost less the 1s level's depth is set against its mean over eight O, or two atoms of that metal, drawn at random from the perfect cell, and the difference is added to the initial-state shift. A defect's cell is aligned with the perfect one on the levels of the half of the atoms that lie furthest from the defect. The atoms described are any hydroxyl's O, the nearest metal to any H on metal and, where electrons are trapped, the nearby metal or pair of metals whose spheres gain most s electrons in r²SCAN. Beside an H, those must also match the metals that hold the electrons in our DFT code. If that leaves no O or no metal, the most changed one is added, which is that within 4 Å whose 1s level the defect moves most, up or down. In, Ga and Zn count as bonded to O within 2.65, 2.35 and 2.5 Å, and to H within 2.45, 2.2 and 2.25, and H to O within 1.3.", "film's_making": "The film is modelled by 6 cubic, periodic and stoichiometric cells of 168 atoms, with no surface and no hydrogen of their own. A learned potential cooled each from a melt, at 10 K/ps from 1,900 to 700 K, at no pressure. 2 more of this film's cells were dropped for beginning to crystallise. r²SCAN relaxed the cells to zero pressure, though a cube keeps a shear stress of about 1 GPa, and aged them: it put a vacancy (neutral, and +2) or a proton at each O, or a hydride beside each metal atom, relaxed, undid that and relaxed again, and kept any form that was over 0.04 eV lower with no O–O or metal–metal bond. A wider search can still find lower ones. A sputtered or ALD film isn't made so, and its structure may differ.", "known_errors": "An initial-state shift can have the wrong sign beside a defect: in our first 450 or so defects, r²SCAN's hole added 0.4 to 1.0 eV at a hydroxyl, and took 0.3 to 1.0 eV from a metal with trapped electrons, 0.2 ± 0.1 from a hydride's metal and 0.1 ± 0.2 from an O beside a vacancy. Beside a charged defect that was alone, with no free carriers, the shifts would be roughly 0.2 eV higher for each positive charge and lower for each negative one, which can be 100% of them, and that isn't added. The few drawn atoms leave the zero of the shifts with a hole unsure by about 0.04 eV, or 8% of a shift of 0.5 eV. In five defects' cells, a cutoff of 600 eV or four k-points moved r²SCAN's shifts by at most 0.01 eV, or 2% of their mean size. Between gases, such shifts were within about 5% of those of PySCF with all electrons, though each metal had only two or three gases. No larger cell was tried, and no second code has repeated a film.", "lab_check": "Against hydroxyls' measured O 1s shifts in eight crystalline hydroxides and oxyhydroxides, r²SCAN's were 14% (0.16 eV) off on average, mostly too small, which passes our bar of 25%. LAK's and HSE06's were 12% off. In amorphous InGaZnO₄, ZnGa₂O₄ and ZnAl₂O₄, seven separations of O 1s from a metal's line, less the same in that metal's own oxide, were 92% (0.23 eV) off in r²SCAN, which misses that bar, though the sources themselves scatter by 0.1 to 0.3 eV. The shifts of metal–metal bonds in GaSe and InSe had the right sign and were 33% too small, but are too few for a test. No shift at a vacancy or a hydride was checked.", "series": "XPS shifts: added H atoms in amorphous In–Ga–Zn oxide (In:Ga:Zn = 4:2:3)", "cell": {"name": "cell 2, site 73", "atoms_with_no_defect": "In32 Ga16 Zn24 O96", "side_Å": 12.93, "film's_density_g/cm³": 6.04}, "charge": "−1", "hydrogen_is": "H on metal", "atoms_within_4_Å_of_the_defect_or_described_below,_by_their_numbers_in_this_cell,_xyz_in_Å": "H 168: 0.00 0.00 0.00; Zn 65: 0.52 -1.30 0.89; In 5: -1.71 0.60 -0.88; Zn 66: -0.90 1.10 1.99; O 167: -1.45 2.13 0.44; O 73: 0.67 -2.08 -1.45; O 162: 0.29 -0.32 2.62; O 86: 2.27 0.62 -1.76; O 93: -0.98 -2.68 0.84; O 84: -2.26 -1.28 -1.49; O 106: -0.81 0.74 -2.80; O 83: -2.54 -0.15 1.77; O 154: 1.93 2.03 1.39; Ga 41: 2.89 1.36 -0.14; In 21: 0.84 -0.70 -3.02; Zn 64: -1.13 -2.86 -1.18; O 145: 2.29 -2.27 0.97; Ga 43: -2.57 -1.99 1.58; Zn 57: -0.48 3.58 -0.30; O 137: 0.69 3.38 -1.83; In 6: 2.57 -2.80 -1.04", "about_this_form": ["This form came from a search for H on metal, which usually isn't the lowest at this charge: in r²SCAN a hydroxyl beside a metal–metal bond is often lower."], "atoms": [{"line": "O 1s of atom 73", "is": "the most changed O within 4 Å", "neighbours_(and_how_many_O_each_metal_has)": "Zn at 1.99 Å (4 O), In at 2.07 Å (4 O), In at 2.10 Å (6 O), Zn at 2.47 Å (4 O)", "from_the_defect_Å": 2.62, "in_the_perfect_film": "Zn at 2.09 Å (5 O), In at 2.10 Å (5 O), Zn at 2.13 Å (4 O), In at 2.14 Å (6 O)", "moved_from_there_Å": 0.41, "initial-state_shift_in_r²SCAN_eV": -0.32, "of_which_the_change_from_the_perfect_film_eV": -0.63, "shift_with_the_hole_eV": {"r²SCAN": -0.44, "LAK": -0.46, "HSE06": -0.45}}, {"line": "Zn 2p of atom 65", "is": "the nearest metal to an H on metal", "neighbours": "O at 2.00, 2.02, 2.03 and 2.47 Å; H at 1.66 Å; nearest metal Zn at 3.00 Å", "from_the_defect_Å": 1.66, "in_the_perfect_film": "O at 1.91, 1.98, 1.98 and 2.13 Å; nearest metal In at 3.04 Å", "moved_from_there_Å": 0.3, "initial-state_shift_in_r²SCAN_eV": 0.07, "of_which_the_change_from_the_perfect_film_eV": -0.23, "shift_with_the_hole_eV": {"r²SCAN": -0.18, "LAK": -0.19, "HSE06": -0.22}}], "other_atoms_within_4_Å": {"columns": "the atom (and its neighbours), its distance from the defect in Å, its initial-state shift in r²SCAN, and the change in that from the perfect film, in eV", "rows": ["In 5 (4 O and 1 H, was 4 O) 2.01 -0.49 -0.21", "Zn 66 (4 O) 2.45 -0.70 0.03", "O 167 (InZn2) 2.61 -0.77 -0.43", "O 162 (GaZn2) 2.65 -0.67 -0.29", "O 86 (InGa2) 2.94 0.27 -0.11", "O 93 (GaZn3) 2.98 0.00 -0.13", "O 84 (In2Zn) 3.00 -0.63 -0.31", "O 106 (In2Zn2) 3.01 -0.17 -0.11", "O 83 (Ga2Zn) 3.10 -0.04 -0.22", "O 154 (InGa2) 3.12 0.30 0.09", "Ga 41 (4 O) 3.20 0.07 -0.03", "In 21 (6 O) 3.21 -0.11 -0.25", "Zn 64 (4 O, was 5 O) 3.29 -0.33 -0.12", "O 145 (In2Zn2) 3.36 0.26 0.00", "Ga 43 (4 O) 3.61 -0.08 -0.13", "Zn 57 (4 O) 3.63 -0.45 -0.25", "O 137 (InZn2, was InGaZn2) 3.91 -0.60 -0.30", "In 6 (4 O, was 5 O) 3.93 0.18 -0.13"]}, "initial-state_shifts_in_r²SCAN_of_the_cell's_96_O": {"mean_change_from_the_perfect_film_of_the_11_within_4_Å_eV": -0.22, "greatest_eV": {"here": 0.84, "at_the_same_sites_in_the_perfect_film": 0.83}, "number_over_+0.8_eV": {"here": 1, "at_the_same_sites_in_the_perfect_film": 1}}, "rough_addition_to_the_shifts_beside_the_defect_if_it_were_alone,_with_no_background_or_free_carriers,_as_a_point_charge_in_the_film's_calculated_static_permittivity_eV": -0.2, "mean_seconds_for_one_hole_on_16_vCPUs,_with_the_last_two_starting_from_r²SCAN's_orbitals": {"the start in PBEsol": 296, "r²SCAN": 434, "LAK": 580, "HSE06": 2974}, "run_times": ["r²SCAN ground state, with core levels and field gradients, in VASP, 2 runs (168 to 169 atoms): 508 to 602 s each on 16 vCPUs (Intel Xeon).", "single points with a core hole in r²SCAN, then LAK, then HSE06, in VASP, 2 runs (169 atoms): 3,838 to 4,735 s each on 16 vCPUs (Intel Xeon).", "LAK ground state, with core levels and field gradients, in VASP (169 atoms): 548 s on 16 vCPUs (Intel Xeon).", "HSE06 ground state, with core levels and field gradients, in VASP (169 atoms): 3,117 s on 16 vCPUs (Intel Xeon)."]}